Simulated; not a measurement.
{"formula": "K2NaVI6", "space_group": "R-3", "property": "effective masses", "method": {"name": "r²SCAN+U+rVV10 without spin–orbit coupling or phonons, as the bare bands' conductivity masses, averaged over each edge's carriers at 300 K", "program": "The DFT code and BoltzTraP2 26.3.1"}, "notes": ["A carrier's mass is the harmonic mean over directions.", "The distance to the next band is the least at one k-point, among the states within 0.1 eV of the edge.", "A density-of-states mass is that of one band with both spins which would hold as many carriers.", "Spin–orbit coupling on its heavy atoms can change the masses markedly.", "The moments are held in their order, which a real crystal may have lost at 300 K. Another order, even of nearly the same energy, can halve or double a heavy mass.", "These masses can depend strongly on the U, and with the same U two codes differed by a quarter in one of our tests. Real carriers in such a crystal may hop as small polarons, which are left out.", "The remaining notes are on the crystal's structure and ground state.", "In our tests on five chlorides and bromides, the gap in r²SCAN with a U was up to 1.5 eV too narrow.", "With spin–orbit coupling a gap in r²SCAN+U+rVV10 is usually too narrow, so it needn't be nearer the real one than the gap without.", "r²SCAN+U+rVV10 can choose the wrong magnetic order, or give one to a crystal that really has none."], "caution": "Some of these results are doubtful; see the notes after them.", "values": {"electron_mass_mₑ": 6.2, "electron_masses_by_direction_mₑ": {"in the ab plane": 5.3, "along c": 9.7}, "electron_density_of_states_mass_mₑ": 2.8, "effective_density_of_conduction_states_at_300_K_per_cm3": 1.2e+20, "conduction_bottom_at": "Γ", "distance_to_the_next_conduction_band_of_its_spin_eV": 1.0, "distance_to_the_conduction_bottom_of_the_other_spin_eV": 1.29, "hole_mass_mₑ": 1.2, "hole_masses_by_direction_mₑ": {"in the ab plane": 2.8, "along c": 0.53}, "hole_density_of_states_mass_mₑ": 0.95, "effective_density_of_valence_states_at_300_K_per_cm3": 2.3e+19, "valence_top_at": "Γ", "distance_to_the_next_valence_band_of_its_spin_eV": 0.09, "distance_to_the_valence_top_of_the_other_spin_eV": 0.04}, "structure": {"cell": {"a": 8.306, "c": 19.033}, "sites": [["K", "6c", 0, 0, 0.2597], ["Na", "3a", 0, 0, 0], ["V", "3b", 0, 0, 0.5], ["I", "18f", 0.0283, 0.4301, 0.2492]], "relaxed_in": "r²SCAN+U+rVV10 (U = 1 eV on V)", "starting_structure": "a calculated one from the Alexandria database"}, "ground_state": {"method": "r²SCAN+U+rVV10", "program": "dft", "energy_above_hull_meV_per_atom": 49, "magnetic_order": "ferromagnetic", "kind_of_order_is_decided_in_this_method": false}, "notes_on_the_results": {"notes": ["The gap of these bands, 0.96 eV, is well under HSE06's, 1.79, but HSE06 can overstate the gaps of such compounds, so either may be the nearer.", "The remaining notes are on the crystal's structure and ground state.", "The magnetic order is undecided, since the lowest states are too close to rank with confidence. The spins lie 8.0 Å or more apart and hardly couple, so they would be paramagnetic at all but the lowest temperatures.", "The gap depends on the order: in r²SCAN+U+rVV10 and on the same k-points, another state, with opposed spins and no net moment, has a gap that is 0.07 eV wider."], "on_the_method": {"known_error": "We have no test on magnets or on bands as narrow as its electrons', whose masses depend strongly on the functional and the U, and whose real carriers often hop as small polarons."}}, "run_times": {"this_property": ["r²SCAN+U+rVV10 single point with band energies, 6 runs (10 atoms, 128 k-points, spin-polarised): from 30 s (bands at 54 k-points) to 2.2 min (bands at 320 k-points) on 16 vCPUs, summing to 6.5 min.", "BoltzTraP2, band interpolation and Boltzmann transport (10 atoms, 13 bands, 515 irreducible k-points): 24 s on 4 vCPUs (Intel Xeon).", "Together these used 1.7 vCPU-hours."]}}